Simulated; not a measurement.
{"formula": "CaEuAu2In4", "space_group": "Amm2", "property": "plasma frequency and Fermi velocity", "method": {"name": "r²SCAN", "program": "The DFT code and BoltzTraP2 26.3.1", "known_error": "In our tests on 28 metals, its plasma frequencies missed the measured ones by 13% in the median and were mostly too high, most of all in the magnets Fe and FeSn, at 1.7 and 2.6 times the measured."}, "notes": ["BoltzTraP2 interpolated the bands from 3137 irreducible k-points. The sums over the Fermi surface are at 300 K, without spin–orbit coupling, averaged over magnetic domains. The plasma frequency is Drude's, unscreened. All electrons are taken to have one mean free path λ, which isn't calculated. Correlations that make electrons heavier are left out.", "These are the figures of the magnetic order that is given, and can change much with that order.", "The remaining notes are on the crystal's structure and ground state.", "r²SCAN puts Eu's filled 4f levels too high, which narrows the gap of a compound of divalent Eu or closes it, and its volume can be 5% too small.", "r²SCAN can choose the wrong magnetic order in a metal."], "caution": "The crystal's structure or ground state is in some doubt; see the notes after the results.", "structure": {"cell": {"a": 7.574, "b": 4.62, "c": 11.016}, "sites": [["Ca", "2a", 0, 0, 0], ["Eu", "2b", 0.5, 0, 0.151], ["Au", "2a", 0, 0, 0.2857], ["Au", "2b", 0.5, 0, 0.8645], ["In", "4c", 0.1975, 0, 0.7118], ["In", "4c", 0.2998, 0, 0.4406]], "relaxed_in": "r²SCAN", "starting_structure": "a calculated one from the Open Quantum Materials Database"}, "values": {"plasma_frequency_eV": 3.38, "rms_fermi_velocity_1e5_m_per_s": 5.44, "resistivity_times_mean_free_path_1e-16_ohm_m2": 24.8, "lowest_plasma_frequency_eV": 3.16, "highest_plasma_frequency_eV": 3.78, "resistivity_times_mean_free_path_along_best_axis_1e-16_ohm_m2": 21.0, "resistivity_times_mean_free_path_along_worst_axis_1e-16_ohm_m2": 28.3}, "ground_state": {"method": "r²SCAN", "program": "dft", "energy_above_hull_meV_per_atom": 1, "magnetic_order": "antiferromagnetic", "kind_of_order_is_decided_in_this_method": false}, "notes_on_the_results": {"notes": ["The plasma frequency is 3.78 eV along b, 3.19 along c and 3.16 along a, with a root mean square of 3.38. On their own k-mesh, these sums have 0.36 states per eV and atom at the Fermi level.", "The resistivity times λ is 21.0 × 10⁻¹⁶ Ω m² along b, 26.3 along c and 28.3 along a, with a harmonic mean of 24.8.", "The remaining notes are on the crystal's structure and ground state.", "The magnetic order is undecided, since the lowest states are too close to rank with confidence.", "Spin–orbit coupling takes the ground state's density of states at the Fermi level from 0.37 to 0.47 per eV per atom."]}, "run_times": {"this_property": ["r²SCAN single point with band energies, 16 runs (16 atoms, 288 k-points, spin-polarised): from 69 s (bands at 63 k-points) to 9.9 min (bands at 523 k-points) on 16 vCPUs, summing to 72 min.", "BoltzTraP2, band interpolation and Boltzmann transport, 5 runs (16 atoms, 26 bands): from 7 s (63 irreducible k-points) to 87 s (3,137 irreducible k-points) on 4 vCPUs (AMD EPYC), summing to 2.5 min.", "Together these used 19 vCPU-hours."]}}